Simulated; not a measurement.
{"material": "amorphous B₁O₀.₉₁N₀.₃₉ on InGaAs₂", "family": "amorphous insulators on silicon, germanium and other cubic channels", "design": {"channel": "InGaAs2", "host": "B", "guest": null, "share": 0.3, "nitrogen": 0.3}, "what": "one periodic stack of amorphous B₁O₀.₉₁N₀.₃₉ and InGaAs₂(001), with two interfaces", "formula": "Ga24In24As40B84N36O84", "method": "A stack is periodic, with two abrupt interfaces on InGaAs₂(001), and has no native oxide, interlayer, hydrogen or fixed charge. Both of the channel's faces end in Ga and In. The insulator has just enough extra anions to take the electrons of the faces' cut bonds. The channel is an unstrained, ordered cell of eight atoms, and not a random alloy. The insulator was melted and quenched between the faces by the learned potential PET-MAD, with every mass set to 25 u, under restraints that keep the channel whole, its back bonds free of anions, the anions apart and the film unpolarised. Then r²SCAN relaxed it for up to about eight steps at one k-point, with the channel's inner planes held, and lined up the two sides by the potentials at their atoms. The insulator's edges are medians over 6 cells of the glass alone, which PET-MAD quenched and r²SCAN relaxed. They are from PBE0 with 1/ε∞ of exact exchange, in one snapshot of PET-MAD's zero-point and 300 K vibrations. The channel's edges are HSE06's at r²SCAN's lattice, with the valence edge raised as spin–orbit coupling raises r²SCAN's. The code is our DFT code, but for the channel's lattice and spin–orbit shift and the glass's ε∞, which are VASP's.", "check_against_measurements": {"summary": "This method failed its check, against internal photoemission from one group on 12 channels and photoemission from seven groups on silicon. Between channels, a change in the insulator's conduction edge over the channel's valence edge was 0.68 eV off (root mean square), where 0.5 was allowed and predicting no change gives 0.70. A change of insulator was 0.69 eV off for electrons, against 0.64, and 0.87 for holes, against 0.92. Without silica, both were about twice as far off as predicting no change. Against internal photoemission, the conduction edges of insulators other than silica lay 0.5 eV too low on silicon, on average, and 0.5 eV too high on germanium. Barriers for holes were 0.7 eV too high on average, and Al₂O₃'s and HfO₂'s on silicon 0.9 to 2.3 eV too high. Nine of the alloy channels weren't compared, SiGe among them. The channel's gap, which the barrier for electrons subtracts, is unchecked, as are the density, the permittivity and the bonds.", "properties": {}}, "caveats": ["The potential feels no long-range field, and it sets where the ions near the interface end up, and so the interface's dipole. Melting eight pairs again in r²SCAN moved their mean barriers by up to 0.7 eV, and the standard errors leave that out.", "A stack has a gap if r²SCAN gives it over 0.3 eV at its one k-point. The others are averaged in, and the mean is unsound if they are the majority.", "By our own rule, a cell is partly crystallised if its cations' strongest Bragg peak is over half a perfect crystal's. Glassy ones have 0.15 to 0.4 of it, and some lie between.", "The hybrid's gaps of these glasses can miss those of real films by about 2 eV either way. Silica's is 9.9 eV against a measured 8.9 (Afanas'ev and Stesmans, 2000)."], "this_stack": {"electron_barrier_ev": 5.84, "hole_barrier_ev": 1.743, "r2scan_gap_at_one_k_point_ev": 0.455}, "mean_of_all_stacks": {"electron_barrier_ev": null, "hole_barrier_ev": null, "percent_with_a_gap": 30.0}, "partly_crystallised": false, "strongest_bragg_peak_of_the_cations": 0.107, "mean_atom_of_the_channel_faces": {"bonds_to_insulator_anions": 1.875, "bonds_to_insulator_cations": 0.0, "bonds_along_the_face": 0.0, "share_with_under_four_bonds": 0.25}, "largest_force_left_ev_angstrom": 0.207, "quench_ps": 13.8, "structure_from_learned_potential": {"lattice_angstrom": [[11.782, 0.0, 0.0], [0.0, 11.782, 0.0], [0.0, 0.0, 36.229]], "sites_fractional": [["Ga", 0.9996, 0.9999, 0.4], ["In", 0.2901, 0.3382, 0.41], ["Ga", 0.9578, 0.4836, 0.4126], ["In", 0.2579, 0.7366, 0.3904], ["Ga", 0.5284, 0.0303, 0.396], ["In", 0.7621, 0.2511, 0.3968], ["Ga", 0.5418, 0.473, 0.4247], ["In", 0.7273, 0.7194, 0.4231], ["As", 0.1103, 0.3913, 0.3696], ["As", 0.3845, 0.1528, 0.3681], ["As", 0.1191, 0.8806, 0.3621], ["As", 0.4125, 0.6172, 0.3635], ["As", 0.6128, 0.3812, 0.3664], ["As", 0.8975, 0.1272, 0.3603], ["As", 0.6266, 0.8659, 0.3701], ["As", 0.8713, 0.6301, 0.3706], ["Ga", 0.0143, 0.2612, 0.3245], ["In", 0.2605, 0.0135, 0.3252], ["Ga", 0.9942, 0.7461, 0.326], ["In", 0.2531, 0.5082, 0.3257], ["Ga", 0.501, 0.255, 0.3241], ["In", 0.7494, 0.9949, 0.3251], ["Ga", 0.504, 0.7545, 0.3243], ["In", 0.7515, 0.5059, 0.3258], ["As", 0.1151, 0.125, 0.2845], ["As", 0.385, 0.375, 0.2845], ["As", 0.1151, 0.625, 0.2845], ["As", 0.385, 0.875, 0.2845], ["As", 0.6151, 0.125, 0.2845], ["As", 0.885, 0.375, 0.2845], ["As", 0.6151, 0.625, 0.2845], ["As", 0.885, 0.875, 0.2845], ["Ga", 0.0, 0.0, 0.2439], ["In", 0.25, 0.25, 0.2439], ["Ga", 0.0, 0.5, 0.2439], ["In", 0.25, 0.75, 0.2439], ["Ga", 0.5, 0.0, 0.2439], ["In", 0.75, 0.25, 0.2439], ["Ga", 0.5, 0.5, 0.2439], ["In", 0.75, 0.75, 0.2439], ["As", 0.1151, 0.375, 0.2032], ["As", 0.385, 0.125, 0.2032], ["As", 0.1151, 0.875, 0.2032], ["As", 0.385, 0.625, 0.2032], ["As", 0.6151, 0.375, 0.2032], ["As", 0.885, 0.125, 0.2032], ["As", 0.6151, 0.875, 0.2032], ["As", 0.885, 0.625, 0.2032], ["Ga", 0.0, 0.25, 0.1626], ["In", 0.25, 0.0, 0.1626], ["Ga", 0.0, 0.75, 0.1626], ["In", 0.25, 0.5, 0.1626], ["Ga", 0.5, 0.25, 0.1626], ["In", 0.75, 0.0, 0.1626], ["Ga", 0.5, 0.75, 0.1626], ["In", 0.75, 0.5, 0.1626], ["As", 0.1151, 0.125, 0.1219], ["As", 0.385, 0.375, 0.1219], ["As", 0.1151, 0.625, 0.1219], ["As", 0.385, 0.875, 0.1219], ["As", 0.6151, 0.125, 0.1219], ["As", 0.885, 0.375, 0.1219], ["As", 0.6151, 0.625, 0.1219], ["As", 0.885, 0.875, 0.1219], ["Ga", 0.0045, 0.0004, 0.0806], ["In", 0.2475, 0.251, 0.0823], ["Ga", 0.9942, 0.5065, 0.0832], ["In", 0.2505, 0.7459, 0.0803], ["Ga", 0.5117, 0.9858, 0.0829], ["In", 0.7649, 0.2385, 0.0818], ["Ga", 0.5001, 0.5002, 0.0833], ["In", 0.7472, 0.752, 0.0808], ["As", 0.1125, 0.3854, 0.0447], ["As", 0.3867, 0.1089, 0.0459], ["As", 0.1281, 0.879, 0.0363], ["As", 0.386, 0.6169, 0.0388], ["As", 0.6286, 0.3788, 0.0459], ["As", 0.8993, 0.1223, 0.0377], ["As", 0.6268, 0.8805, 0.0375], ["As", 0.874, 0.6146, 0.0402], ["Ga", 0.0259, 0.2526, 0.0019], ["In", 0.3111, 0.9612, 0.9969], ["Ga", 0.9596, 0.7801, 0.013], ["In", 0.2736, 0.4569, 0.0032], ["Ga", 0.5271, 0.2263, 0.0177], ["In", 0.7779, 0.0024, 0.9905], ["Ga", 0.5046, 0.7479, 0.0011], ["In", 0.7134, 0.5171, 0.996], ["B", 0.9514, 0.639, 0.4727], ["O", 0.2565, 0.0074, 0.5582], ["O", 0.7789, 0.5644, 0.6434], ["O", 0.3055, 0.999, 0.7765], ["B", 0.649, 0.1851, 0.6433], ["B", 0.0454, 0.0067, 0.6656], ["O", 0.6259, 0.8856, 0.6553], ["O", 0.0892, 0.2613, 0.825], ["B", 0.2206, 0.6001, 0.6733], ["O", 0.6405, 0.937, 0.7746], ["O", 0.3292, 0.2782, 0.6007], ["N", 0.623, 0.3147, 0.7762], ["B", 0.6909, 0.2166, 0.7608], ["O", 0.3051, 0.0351, 0.4398], ["O", 0.4444, 0.3534, 0.5531], ["O", 0.237, 0.3862, 0.6465], ["B", 0.5299, 0.8936, 0.7707], ["N", 0.8643, 0.0494, 0.9334], ["O", 0.4997, 0.1237, 0.9117], ["B", 0.2316, 0.3177, 0.683], ["O", 0.9309, 0.4352, 0.8544], ["O", 0.1882, 0.0445, 0.8289], ["B", 0.8085, 0.5694, 0.92], ["B", 0.882, 0.3971, 0.9541], ["B", 0.2227, 0.9197, 0.7137], ["O", 0.4056, 0.5758, 0.9338], ["B", 0.0994, 0.7703, 0.5129], ["O", 0.0904, 0.9254, 0.6413], ["N", 0.7023, 0.246, 0.5732], ["B", 0.3734, 0.0341, 0.7431], ["O", 0.5379, 0.9943, 0.4507], ["N", 0.2875, 0.0153, 0.7093], ["B", 0.386, 0.3922, 0.7282], ["N", 0.9099, 0.9394, 0.5695], ["O", 0.8714, 0.6191, 0.5881], ["B", 0.9041, 0.95, 0.4704], ["B", 0.9966, 0.2081, 0.8095], ["B", 0.003, 0.9019, 0.5565], ["B", 0.3697, 0.0394, 0.5608], ["N", 0.4719, 0.9212, 0.8994], ["N", 0.848, 0.376, 0.4317], ["O", 0.3805, 0.7211, 0.8395], ["B", 0.2568, 0.3631, 0.6095], ["B", 0.6272, 0.6827, 0.9349], ["B", 0.5414, 0.8269, 0.8854], ["O", 0.6547, 0.4268, 0.4608], ["B", 0.7987, 0.2223, 0.8281], ["B", 0.505, 0.9066, 0.4794], ["B", 0.7542, 0.4081, 0.4487], ["N", 0.0136, 0.5507, 0.4568], ["B", 0.9244, 0.7162, 0.7411], ["B", 0.7206, 0.1439, 0.5629], ["O", 0.724, 0.6502, 0.9178], ["O", 0.0304, 0.7048, 0.7574], ["O", 0.4793, 0.807, 0.7898], ["O", 0.1049, 0.0614, 0.4385], ["B", 0.1001, 0.4815, 0.5949], ["B", 0.3003, 0.9792, 0.4733], ["O", 0.6464, 0.1262, 0.422], ["N", 0.3162, 0.6483, 0.6707], ["O", 0.244, 0.8631, 0.8486], ["B", 0.5256, 0.3576, 0.7578], ["O", 0.0628, 0.1227, 0.9157], ["B", 0.4647, 0.6721, 0.5512], ["O", 0.8035, 0.2225, 0.7634], ["B", 0.6571, 0.0137, 0.5167], ["O", 0.601, 0.4257, 0.5864], ["B", 0.2481, 0.0723, 0.7972], ["B", 0.6453, 0.3215, 0.5959], ["N", 0.4844, 0.9717, 0.744], ["N", 0.8319, 0.6807, 0.4694], ["N", 0.0195, 0.7337, 0.6166], ["B", 0.6535, 0.7555, 0.576], ["O", 0.9069, 0.1847, 0.8327], ["N", 0.8195, 0.5352, 0.8085], ["B", 0.3501, 0.2249, 0.7677], ["B", 0.3427, 0.4123, 0.7996], ["B", 0.2293, 0.104, 0.6889], ["B", 0.9626, 0.0858, 0.923], ["N", 0.5186, 0.2283, 0.967], ["O", 0.4821, 0.5095, 0.8781], ["B", 0.7107, 0.593, 0.6722], ["O", 0.5486, 0.0519, 0.8533], ["N", 0.5413, 0.7654, 0.5598], ["B", 0.1899, 0.28, 0.8084], ["B", 0.4918, 0.4801, 0.8415], ["O", 0.757, 0.9603, 0.6982], ["O", 0.5672, 0.6271, 0.4369], ["O", 0.2232, 0.2222, 0.4459], ["N", 0.6657, 0.0775, 0.95], ["O", 0.5067, 0.4305, 0.9646], ["B", 0.1104, 0.4363, 0.658], ["N", 0.1548, 0.8376, 0.7196], ["O", 0.535, 0.796, 0.4652], ["O", 0.2558, 0.1643, 0.9294], ["B", 0.4741, 0.7784, 0.8257], ["B", 0.6597, 0.0874, 0.8544], ["O", 0.6853, 0.0819, 0.4863], ["N", 0.9923, 0.7304, 0.4992], ["B", 0.2175, 0.115, 0.4391], ["O", 0.7324, 0.8393, 0.5728], ["O", 0.5922, 0.4408, 0.8299], ["O", 0.4821, 0.5574, 0.5559], ["N", 0.5693, 0.934, 0.5151], ["O", 0.2096, 0.0056, 0.8924], ["B", 0.6859, 0.9761, 0.6686], ["B", 0.5612, 0.491, 0.6969], ["O", 0.4016, 0.1558, 0.7447], ["B", 0.7914, 0.9361, 0.5649], ["O", 0.292, 0.3897, 0.7096], ["O", 0.3834, 0.9147, 0.4869], ["O", 0.9472, 0.7845, 0.7113], ["B", 0.3341, 0.5365, 0.4574], ["O", 0.934, 0.0043, 0.673], ["B", 0.1898, 0.9549, 0.5329], ["O", 0.3618, 0.7066, 0.536], ["B", 0.778, 0.6186, 0.6097], ["B", 0.8407, 0.4383, 0.8304], ["O", 0.1173, 0.0886, 0.6778], ["O", 0.4004, 0.4924, 0.8184], ["O", 0.1883, 0.6752, 0.8548], ["B", 0.4912, 0.6908, 0.4584], ["B", 0.4338, 0.6488, 0.669], ["N", 0.1046, 0.8663, 0.5406], ["B", 0.9031, 0.166, 0.7482], ["O", 0.6326, 0.1295, 0.7451], ["B", 0.0161, 0.2846, 0.7003], ["B", 0.8778, 0.7729, 0.4901], ["O", 0.7055, 0.1485, 0.8267], ["B", 0.602, 0.7778, 0.666], ["O", 0.6832, 0.7037, 0.6785], ["O", 0.2353, 0.3889, 0.8101], ["N", 0.4236, 0.853, 0.9696], ["B", 0.4955, 0.542, 0.9551], ["O", 0.8907, 0.0528, 0.7362], ["B", 0.2446, 0.2304, 0.9614], ["B", 0.4451, 0.3258, 0.9623], ["N", 0.8031, 0.4795, 0.9467], ["B", 0.9833, 0.6429, 0.5947], ["N", 0.3948, 0.4495, 0.4389], ["N", 0.7678, 0.3404, 0.8273], ["O", 0.7276, 0.0643, 0.8841], ["O", 0.6756, 0.5075, 0.6964], ["B", 0.8205, 0.6028, 0.7816], ["N", 0.5813, 0.6248, 0.9691], ["N", 0.1023, 0.3407, 0.6861], ["N", 0.3802, 0.6475, 0.4707], ["B", 0.3872, 0.5382, 0.898], ["O", 0.1252, 0.5463, 0.6757], ["O", 0.9873, 0.0106, 0.489], ["B", 0.2714, 0.7524, 0.8469], ["B", 0.093, 0.0206, 0.475], ["B", 0.1782, 0.0988, 0.9116], ["O", 0.4067, 0.15, 0.5577], ["O", 0.0452, 0.4426, 0.6261], ["N", 0.3969, 0.3451, 0.7693], ["O", 0.8231, 0.6727, 0.7535], ["N", 0.1947, 0.9913, 0.4941], ["B", 0.9714, 0.5171, 0.877], ["N", 0.3244, 0.3259, 0.9671], ["O", 0.2, 0.7276, 0.4987], ["B", 0.6272, 0.0708, 0.4545], ["B", 0.7476, 0.0646, 0.921], ["B", 0.516, 0.8845, 0.5479], ["O", 0.929, 0.24, 0.7134], ["B", 0.8614, 0.0085, 0.7032], ["O", 0.2751, 0.208, 0.6832], ["B", 0.3931, 0.2616, 0.5693], ["B", 0.6589, 0.3655, 0.8105], ["O", 0.1671, 0.1962, 0.9867], ["O", 0.4942, 0.5473, 0.6727], ["N", 0.9527, 0.3215, 0.9644], ["B", 0.3128, 0.6976, 0.5022], ["O", 0.8969, 0.944, 0.4334], ["O", 0.2001, 0.4275, 0.5844], ["O", 0.6257, 0.2902, 0.6334], ["B", 0.594, 0.0239, 0.7518], ["B", 0.5615, 0.1395, 0.9435], ["O", 0.9975, 0.1834, 0.7732], ["O", 0.8572, 0.8466, 0.9859], ["O", 0.1485, 0.6525, 0.4217], ["N", 0.5047, 0.4178, 0.7241], ["O", 0.4423, 0.9505, 0.5676], ["O", 0.4906, 0.7486, 0.6638], ["B", 0.0583, 0.7802, 0.7278], ["B", 0.1329, 0.5769, 0.4489], ["B", 0.1843, 0.575, 0.8734], ["O", 0.0852, 0.5254, 0.8823], ["N", 0.2575, 0.1945, 0.7909], ["N", 0.7269, 0.0351, 0.5501], ["B", 0.5086, 0.4474, 0.5648], ["B", 0.4771, 0.8565, 0.9347], ["N", 0.6684, 0.0855, 0.654], ["O", 0.2802, 0.5236, 0.8867], ["O", 0.2194, 0.5152, 0.4648], ["O", 0.8353, 0.8821, 0.4921], ["O", 0.5627, 0.7959, 0.85], ["B", 0.0501, 0.8292, 0.6291], ["N", 0.5635, 0.7742, 0.9207], ["B", 0.2122, 0.9696, 0.856], ["O", 0.0627, 0.5735, 0.5768], ["O", 0.8993, 0.5844, 0.8972], ["O", 0.6771, 0.6635, 0.5977], ["B", 0.503, 0.0326, 0.8882]]}, "structure_after_r2scan": {"lattice_angstrom": [[11.782, 0.0, 0.0], [0.0, 11.782, 0.0], [0.0, 0.0, 36.229]], "sites_fractional": [["Ga", 0.993, 0.9847, 0.3989], ["In", 0.2838, 0.3221, 0.4092], ["Ga", 0.9554, 0.4707, 0.4096], ["In", 0.2601, 0.7339, 0.3936], ["Ga", 0.5226, 0.019, 0.3954], ["In", 0.7591, 0.2354, 0.397], ["Ga", 0.5437, 0.4523, 0.4245], ["In", 0.7197, 0.7093, 0.4246], ["As", 0.1092, 0.3835, 0.368], ["As", 0.3833, 0.1452, 0.3676], ["As", 0.1192, 0.8717, 0.3615], ["As", 0.4089, 0.6131, 0.3632], ["As", 0.6152, 0.3699, 0.3656], ["As", 0.8982, 0.1198, 0.3599], ["As", 0.6228, 0.857, 0.3695], ["As", 0.87, 0.6278, 0.3706], ["Ga", 0.0115, 0.2579, 0.3241], ["In", 0.2564, 0.0091, 0.3256], ["Ga", 0.9916, 0.741, 0.3261], ["In", 0.2496, 0.5057, 0.3261], ["Ga", 0.499, 0.2509, 0.3241], ["In", 0.7459, 0.9905, 0.3258], ["Ga", 0.4995, 0.7508, 0.3242], ["In", 0.7506, 0.5037, 0.3264], ["As", 0.1151, 0.125, 0.2845], ["As", 0.385, 0.375, 0.2845], ["As", 0.1151, 0.625, 0.2845], ["As", 0.385, 0.875, 0.2845], ["As", 0.6151, 0.125, 0.2845], ["As", 0.885, 0.375, 0.2845], ["As", 0.6151, 0.625, 0.2845], ["As", 0.885, 0.875, 0.2845], ["Ga", 0.0, 0.0, 0.2439], ["In", 0.25, 0.25, 0.2439], ["Ga", 0.0, 0.5, 0.2439], ["In", 0.25, 0.75, 0.2439], ["Ga", 0.5, 0.0, 0.2439], ["In", 0.75, 0.25, 0.2439], ["Ga", 0.5, 0.5, 0.2439], ["In", 0.75, 0.75, 0.2439], ["As", 0.1151, 0.375, 0.2032], ["As", 0.385, 0.125, 0.2032], ["As", 0.1151, 0.875, 0.2032], ["As", 0.385, 0.625, 0.2032], ["As", 0.6151, 0.375, 0.2032], ["As", 0.885, 0.125, 0.2032], ["As", 0.6151, 0.875, 0.2032], ["As", 0.885, 0.625, 0.2032], ["Ga", 0.0, 0.25, 0.1626], ["In", 0.25, 0.0, 0.1626], ["Ga", 0.0, 0.75, 0.1626], ["In", 0.25, 0.5, 0.1626], ["Ga", 0.5, 0.25, 0.1626], ["In", 0.75, 0.0, 0.1626], ["Ga", 0.5, 0.75, 0.1626], ["In", 0.75, 0.5, 0.1626], ["As", 0.1151, 0.125, 0.1219], ["As", 0.385, 0.375, 0.1219], ["As", 0.1151, 0.625, 0.1219], ["As", 0.385, 0.875, 0.1219], ["As", 0.6151, 0.125, 0.1219], ["As", 0.885, 0.375, 0.1219], ["As", 0.6151, 0.625, 0.1219], ["As", 0.885, 0.875, 0.1219], ["Ga", 0.0042, 0.9998, 0.0801], ["In", 0.2462, 0.2516, 0.0816], ["Ga", 0.9903, 0.5111, 0.0835], ["In", 0.2472, 0.7492, 0.0796], ["Ga", 0.5103, 0.9859, 0.0823], ["In", 0.7631, 0.2391, 0.0822], ["Ga", 0.4972, 0.5015, 0.0833], ["In", 0.7464, 0.7533, 0.0804], ["As", 0.1054, 0.388, 0.0461], ["As", 0.3827, 0.1063, 0.0452], ["As", 0.1281, 0.8841, 0.0348], ["As", 0.3795, 0.6133, 0.0389], ["As", 0.6248, 0.3786, 0.0466], ["As", 0.8901, 0.1178, 0.0384], ["As", 0.6223, 0.878, 0.0369], ["As", 0.8701, 0.6146, 0.0392], ["Ga", 0.0107, 0.2549, 0.0051], ["In", 0.308, 0.9709, 0.9917], ["Ga", 0.958, 0.7822, 0.013], ["In", 0.2637, 0.4539, 0.0024], ["Ga", 0.5244, 0.2255, 0.0184], ["In", 0.7713, 0.9996, 0.9888], ["Ga", 0.4959, 0.7452, 0.0012], ["In", 0.7029, 0.5151, 0.9963], ["B", 0.9436, 0.6163, 0.4713], ["O", 0.25, 0.98, 0.5557], ["O", 0.7655, 0.5528, 0.6445], ["O", 0.294, 0.0064, 0.7872], ["B", 0.6611, 0.1682, 0.6387], ["B", 0.0266, 0.9688, 0.6711], ["O", 0.6064, 0.8748, 0.6534], ["O", 0.0615, 0.276, 0.8187], ["B", 0.2042, 0.5799, 0.6706], ["O", 0.6165, 0.9279, 0.7762], ["O", 0.3128, 0.2486, 0.5995], ["N", 0.5999, 0.3082, 0.7746], ["B", 0.6684, 0.2113, 0.7583], ["O", 0.2976, 0.0295, 0.441], ["O", 0.435, 0.325, 0.5538], ["O", 0.2191, 0.3575, 0.6452], ["B", 0.5042, 0.8893, 0.7737], ["N", 0.8608, 0.0577, 0.9327], ["O", 0.4888, 0.1175, 0.9133], ["B", 0.2102, 0.2913, 0.6834], ["O", 0.8949, 0.4156, 0.863], ["O", 0.1974, 0.0634, 0.8429], ["B", 0.8073, 0.5667, 0.923], ["B", 0.8724, 0.3894, 0.9556], ["B", 0.1895, 0.9118, 0.7289], ["O", 0.3954, 0.5757, 0.9344], ["B", 0.0905, 0.741, 0.5121], ["O", 0.0745, 0.883, 0.649], ["N", 0.707, 0.223, 0.5666], ["B", 0.3485, 0.0324, 0.7502], ["O", 0.5319, 0.9793, 0.4486], ["N", 0.2543, 0.0048, 0.7206], ["B", 0.3645, 0.3807, 0.7268], ["N", 0.9028, 0.9069, 0.5675], ["O", 0.8566, 0.5918, 0.5874], ["B", 0.8934, 0.9212, 0.467], ["B", 0.9755, 0.2144, 0.8027], ["B", 0.9979, 0.8688, 0.5565], ["B", 0.3631, 0.0116, 0.5597], ["N", 0.4628, 0.9148, 0.9003], ["N", 0.8439, 0.3663, 0.4284], ["O", 0.3546, 0.7283, 0.8453], ["B", 0.239, 0.3327, 0.6085], ["B", 0.6242, 0.68, 0.936], ["B", 0.5317, 0.8194, 0.8861], ["O", 0.6541, 0.4073, 0.4607], ["B", 0.7809, 0.2166, 0.8242], ["B", 0.499, 0.8873, 0.4766], ["B", 0.7548, 0.3961, 0.4486], ["N", 0.0121, 0.5378, 0.4528], ["B", 0.8857, 0.7315, 0.7629], ["B", 0.722, 0.1173, 0.5598], ["O", 0.7261, 0.651, 0.9214], ["O", 0.9906, 0.7223, 0.78], ["O", 0.4502, 0.8042, 0.793], ["O", 0.0962, 0.0363, 0.4384], ["B", 0.0837, 0.4519, 0.5933], ["B", 0.2928, 0.9598, 0.4719], ["O", 0.6409, 0.1135, 0.4214], ["N", 0.2942, 0.6388, 0.667], ["O", 0.207, 0.8635, 0.849], ["B", 0.5039, 0.3545, 0.7565], ["O", 0.0708, 0.1161, 0.9249], ["B", 0.4564, 0.6434, 0.5482], ["O", 0.781, 0.2229, 0.7579], ["B", 0.6504, 0.9885, 0.5154], ["O", 0.6027, 0.4004, 0.5795], ["B", 0.2419, 0.0842, 0.8077], ["B", 0.6518, 0.299, 0.59], ["N", 0.4576, 0.9681, 0.7477], ["N", 0.8217, 0.6497, 0.4687], ["N", 0.0079, 0.7006, 0.6167], ["B", 0.6439, 0.727, 0.5727], ["O", 0.8896, 0.1816, 0.826], ["N", 0.776, 0.5404, 0.8268], ["B", 0.3314, 0.2275, 0.7712], ["B", 0.3207, 0.4219, 0.7974], ["B", 0.2024, 0.0809, 0.6943], ["B", 0.9635, 0.0901, 0.9265], ["N", 0.5155, 0.2265, 0.9675], ["O", 0.4593, 0.5089, 0.8774], ["B", 0.6918, 0.5831, 0.6719], ["O", 0.552, 0.0403, 0.8568], ["N", 0.5335, 0.7364, 0.5552], ["B", 0.1681, 0.2931, 0.8071], ["B", 0.467, 0.4769, 0.8406], ["O", 0.7299, 0.9488, 0.6991], ["O", 0.5637, 0.6075, 0.4345], ["O", 0.1952, 0.2083, 0.4398], ["N", 0.6601, 0.0748, 0.9495], ["O", 0.4914, 0.4279, 0.9653], ["B", 0.0946, 0.4109, 0.6566], ["N", 0.1217, 0.8298, 0.736], ["O", 0.5302, 0.7786, 0.4598], ["O", 0.2613, 0.1126, 0.9479], ["B", 0.4494, 0.7757, 0.8288], ["B", 0.6549, 0.0939, 0.855], ["O", 0.6804, 0.0603, 0.4852], ["N", 0.9815, 0.7052, 0.4982], ["B", 0.2028, 0.0991, 0.4384], ["O", 0.7248, 0.8076, 0.5669], ["O", 0.5598, 0.4216, 0.8301], ["O", 0.4707, 0.5283, 0.5526], ["N", 0.5614, 0.9104, 0.5121], ["O", 0.2042, 0.9815, 0.9019], ["B", 0.673, 0.9613, 0.6664], ["B", 0.5381, 0.4808, 0.6945], ["O", 0.3775, 0.1544, 0.7484], ["B", 0.7845, 0.9057, 0.5627], ["O", 0.2703, 0.366, 0.709], ["O", 0.3768, 0.8904, 0.4821], ["O", 0.9108, 0.7877, 0.7308], ["B", 0.3315, 0.5208, 0.4513], ["O", 0.9149, 0.9642, 0.6779], ["B", 0.1837, 0.9237, 0.5315], ["O", 0.3533, 0.6783, 0.5326], ["B", 0.7645, 0.5976, 0.6097], ["B", 0.8051, 0.4301, 0.8389], ["O", 0.0955, 0.0564, 0.6804], ["O", 0.3779, 0.501, 0.8174], ["O", 0.1635, 0.6734, 0.8578], ["B", 0.486, 0.6722, 0.4552], ["B", 0.4121, 0.6369, 0.6657], ["N", 0.0994, 0.835, 0.5395], ["B", 0.8779, 0.1598, 0.7439], ["O", 0.6108, 0.1197, 0.7454], ["B", 0.9908, 0.2626, 0.6959], ["B", 0.8665, 0.7444, 0.4891], ["O", 0.6929, 0.1363, 0.823], ["B", 0.5816, 0.7667, 0.6639], ["O", 0.6631, 0.6937, 0.6768], ["O", 0.2102, 0.4033, 0.8055], ["N", 0.4175, 0.8496, 0.9698], ["B", 0.4841, 0.5398, 0.9555], ["O", 0.8651, 0.0421, 0.7376], ["B", 0.2414, 0.2131, 0.9713], ["B", 0.4371, 0.3199, 0.9634], ["N", 0.7953, 0.474, 0.9487], ["B", 0.9693, 0.6127, 0.5942], ["N", 0.3953, 0.4296, 0.4362], ["N", 0.7427, 0.3325, 0.8262], ["O", 0.7245, 0.1083, 0.8851], ["O", 0.652, 0.4987, 0.6954], ["B", 0.7794, 0.6149, 0.8017], ["N", 0.573, 0.6201, 0.9693], ["N", 0.082, 0.3177, 0.6849], ["N", 0.3738, 0.6301, 0.4665], ["B", 0.3689, 0.5391, 0.8986], ["O", 0.1117, 0.5216, 0.6731], ["O", 0.979, 0.9718, 0.4869], ["B", 0.243, 0.7544, 0.8502], ["B", 0.0849, 0.9871, 0.4739], ["B", 0.1792, 0.07, 0.9234], ["O", 0.3998, 0.1221, 0.5579], ["O", 0.0282, 0.4162, 0.6247], ["N", 0.3767, 0.3481, 0.7695], ["O", 0.7835, 0.6905, 0.7751], ["N", 0.1871, 0.9595, 0.4924], ["B", 0.9553, 0.5013, 0.8789], ["N", 0.3168, 0.3117, 0.9701], ["O", 0.1886, 0.6945, 0.4964], ["B", 0.6222, 0.0543, 0.4537], ["B", 0.7443, 0.0806, 0.9209], ["B", 0.5084, 0.8565, 0.5447], ["O", 0.9003, 0.2145, 0.7053], ["B", 0.8377, 0.9871, 0.706], ["O", 0.2505, 0.181, 0.684], ["B", 0.3824, 0.2332, 0.5698], ["B", 0.6328, 0.3546, 0.8097], ["O", 0.1552, 0.1981, 0.9944], ["O", 0.4718, 0.5345, 0.6694], ["N", 0.9403, 0.3089, 0.9646], ["B", 0.3039, 0.6723, 0.4994], ["O", 0.8855, 0.9239, 0.4297], ["O", 0.1814, 0.3942, 0.5826], ["O", 0.6415, 0.2737, 0.6279], ["B", 0.5694, 0.0165, 0.754], ["B", 0.5546, 0.1367, 0.944], ["O", 0.9767, 0.1895, 0.7665], ["O", 0.8565, 0.8476, 0.9854], ["O", 0.1342, 0.6704, 0.4236], ["N", 0.4823, 0.4076, 0.7217], ["O", 0.4354, 0.9212, 0.5647], ["O", 0.471, 0.7356, 0.6599], ["B", 0.0217, 0.7851, 0.7477], ["B", 0.1262, 0.5758, 0.4446], ["B", 0.1641, 0.5686, 0.8734], ["O", 0.0696, 0.5042, 0.8749], ["N", 0.2431, 0.203, 0.7968], ["N", 0.7208, 0.006, 0.5484], ["B", 0.5022, 0.4196, 0.5623], ["B", 0.4716, 0.8515, 0.9351], ["N", 0.676, 0.0653, 0.6469], ["O", 0.2588, 0.5256, 0.8905], ["O", 0.2152, 0.5017, 0.4511], ["O", 0.8199, 0.8523, 0.4865], ["O", 0.5444, 0.7833, 0.8512], ["B", 0.0355, 0.7903, 0.6339], ["N", 0.5597, 0.7696, 0.9214], ["B", 0.2031, 0.9676, 0.8633], ["O", 0.0463, 0.5435, 0.5746], ["O", 0.9023, 0.5782, 0.9019], ["O", 0.6633, 0.6398, 0.5964], ["B", 0.4989, 0.0254, 0.8902]]}, "definitions": "The barrier for holes is the channel's valence edge less the insulator's, and that for electrons is the insulator's conduction edge less the channel's. By our own rule, the glass's valence edge passes over one filled level for every 20 anions, which in oxides usually puts it 0.2 to 0.7 eV under the highest, and with nitrogen can put it further. Its conduction edge passes over up to as many empty levels that are spread over fewer than ten atoms.", "notes_on_the_results": {"why_null": "Most of this design's stacks have no gap, so charge can cross their interfaces and pin the line-up. The mean barriers are left null, as are those of each stack with no gap."}, "run_times": ["r²SCAN and HSE06 on the channel's crystal in our DFT code (8 atoms): 279 s on 16 vCPUs (AMD EPYC).", "melt, quench and vibrations of the glass with PET-MAD, 6 runs (136 atoms): 3,403 to 3,578 s each on 4 vCPUs (AMD EPYC).", "r²SCAN relaxation of the glass in our DFT code, 6 runs (136 atoms): 225 to 454 s each on 16 vCPUs (AMD EPYC).", "levels of the glass in our DFT code, once with HSE06 and twice with dielectric-dependent PBE0, 6 runs (136 atoms): 219 to 426 s each on 16 vCPUs (AMD EPYC, Intel Xeon).", "melt and quench of the insulator on the channel with PET-MAD, 10 runs (292 atoms): 1,083 to 2,457 s each on 16 vCPUs (AMD EPYC, Intel Xeon).", "r²SCAN relaxation of the stack in our DFT code, 10 runs (292 atoms): 338 to 1,257 s each on 16 vCPUs (AMD EPYC, Intel Xeon)."]}